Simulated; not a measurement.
{"formula": "FeAlO3", "space_group": "Pna2_1", "property": "electronic permittivity and Born charges", "method": {"name": "HSE06 perturbation theory, with the ions held, on the structure from r²SCAN+U (U = 2.5 eV on Fe), in its magnetic order", "program": "dft", "known_error": "In our tests of HSE06 on 15 magnetic insulators, beside four in which it gave no value or didn't finish, the electronic permittivity was typically 6% from the measured one, and no crystal's mean error was much over 10%, except in two compounds of Eu, whose values were 20 and 51% too high."}, "notes": ["The indices and the reflectance, at normal incidence, hold well below the gap and above the vibrations, and the polarisability is by Clausius and Mossotti's relation. A single permittivity is a mean over directions, and the single index and the reflectance follow from the mean electronic permittivity. The principal indices are listed lowest first, and the birefringence is their spread.", "Tensors have x along a and y in the plane of a and b, and a Born tensor is that of the atom at its site's listed position, with a row for each direction of the field. An element's sites are numbered in the structure's order.", "The structure's stability wasn't tested in HSE06.", "The remaining notes are on the crystal's structure and ground state.", "In our tests on oxides, the gap in r²SCAN with a U missed measured ones by 0.5 eV on average, and was about as often too wide as too narrow.", "r²SCAN+U can choose the wrong magnetic order, or give one to a crystal that really has none."], "values": {"electronic_permittivity": 4.26, "refractive_index": 2.06, "principal_refractive_indices": [2.038, 2.05, 2.102], "birefringence": 0.064, "reflectance_below_the_gap": 0.121, "electronic_polarisability_Å3_per_formula_unit": 6.15, "electronic_permittivity_tensor": [[4.42, 0, 0], [0, 4.2, 0], [0, 0, 4.15]], "born_charges_e": [{"site": "Fe1", "mean": 3.62, "tensor": [[3.81, 0.27, 0.1], [-0.03, 3.53, 0.5], [0.06, 0.38, 3.51]]}, {"site": "Fe2", "mean": 3.62, "tensor": [[3.91, 0.2, -0.15], [-0.06, 3.45, 0.12], [-0.13, -0.08, 3.51]]}, {"site": "Al1", "mean": 2.89, "tensor": [[2.82, -0.28, -0.09], [0.04, 2.86, -0.16], [0.1, -0.22, 2.99]]}, {"site": "Al2", "mean": 3.17, "tensor": [[3.26, 0.15, -0.03], [-0.03, 3.35, -0.25], [-0.01, -0.14, 2.9]]}, {"site": "O1", "mean": -1.99, "tensor": [[-2.04, -0.02, -0.28], [-0.03, -1.99, 0.39], [-0.37, 0.55, -1.94]]}, {"site": "O2", "mean": -2.2, "tensor": [[-2.18, 0.07, 0.15], [0.2, -2.2, 0.29], [0.09, 0.2, -2.23]]}, {"site": "O3", "mean": -2.4, "tensor": [[-2.44, -0.29, 0.28], [-0.18, -2.29, -0.45], [0.22, -0.49, -2.48]]}, {"site": "O4", "mean": -2.19, "tensor": [[-1.96, -0.09, 0], [-0.07, -2.22, 0], [-0.01, -0.05, -2.39]]}, {"site": "O5", "mean": -2.27, "tensor": [[-2.67, -0.09, 0.67], [-0.03, -2.25, -0.84], [0.55, -0.7, -1.9]]}, {"site": "O6", "mean": -2.24, "tensor": [[-2.51, 0.15, -0.76], [0.07, -2.25, 0.75], [-0.51, 0.61, -1.97]]}]}, "structure": {"cell": {"a": 4.976, "b": 8.562, "c": 9.287}, "sites": [["Fe", "4a", 0.1662, 0.0317, 0], ["Fe", "4a", 0.1843, 0.3498, 0.2189], ["Al", "4a", 0.1674, 0.345, 0.7964], ["Al", "4a", 0.181, 0.663, 0.9941], ["O", "4a", -0.0007, 0.1751, 0.8555], ["O", "4a", 0.0008, 0.5103, 0.8701], ["O", "4a", 0.0134, 0.8208, 0.8823], ["O", "4a", 0.1466, 0.3334, 0.6041], ["O", "4a", 0.1639, 0.6687, 0.6272], ["O", "4a", 0.1648, 0.0062, 0.5995]], "relaxed_in": "r²SCAN+U (U = 2.5 eV on Fe)", "starting_structure": "a calculated one from the Materials Project"}, "ground_state": {"method": "r²SCAN+U", "program": "dft", "energy_above_hull_meV_per_atom": 21, "magnetic_order": "ferrimagnetic"}, "notes_on_the_results": {"notes": ["The remaining notes are on the crystal's structure and ground state.", "Its opposed Fe moments are equal, as in an antiferromagnet, and it counts as ferrimagnetic only because no symmetry relates their sites."]}, "run_times": {"this_property": ["HSE06 single point (40 atoms, 12 k-points, spin-polarised): 79 s on 16 vCPUs (AMD EPYC).", "HSE06 DFPT permittivity and Born charges with their ground state (40 atoms, 12 k-points, spin-polarised): 23 min on 32 vCPUs (AMD EPYC).", "Together these used 13 vCPU-hours."]}}